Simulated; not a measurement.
{"formula": "CaAgSb", "space_group": "P6_3/mmc", "property": "band gap", "method": {"name": "HSE06, without phonons or spin–orbit coupling, but for the values that name the coupling", "program": "dft", "known_error": "In our tests on 80 compounds of Cu or Ag, HSE06 missed the measured gap by 0.35 eV on average, and was usually too narrow."}, "notes": ["The change that spin–orbit coupling makes to the gap is from HSE06 made self-consistent with it."], "caution": "Some of these results are doubtful; see the notes after them.", "values": {"band_gap_eV": 0.17, "gap_type": "indirect", "valence_top_at": "Γ", "conduction_bottom_at": "M", "least_direct_gap_eV": 0.82, "least_direct_gap_at": "Γ", "band_gap_with_spin_orbit_eV": 0.0}, "structure": {"cell": {"a": 4.695, "c": 7.935}, "sites": [["Ca", "2a", 0, 0, 0], ["Ag", "2c", "1/3", "2/3", 0.25], ["Sb", "2d", "1/3", "2/3", 0.75]], "relaxed_in": "r²SCAN+rVV10", "starting_structure": "a calculated one from the Open Quantum Materials Database"}, "ground_state": {"method": "r²SCAN+rVV10", "program": "dft", "energy_above_hull_meV_per_atom": 26, "band_gap_eV": 0.0, "band_gap_with_spin_orbit_eV": 0.0, "magnetic_order": "none"}, "notes_on_the_results": {"notes": ["With the coupling, any gap is under 0.05 eV.", "The remaining notes are on the crystal's structure and ground state.", "The crystal lies 26 meV per atom above another structure of this formula, one built by analogy with a form of CaAgAs, in space group P-62m.", "Another structure of this formula, a measured one (COD 1509165) in space group Pnma, lies 18 meV per atom below the crystal.", "The ground state's bands, in r²SCAN+rVV10, touch or overlap only slightly, and that functional can close a real gap."]}, "run_times": {"this_property": ["HSE06 single point (6 atoms, 144 k-points): 19 s on 16 vCPUs (Intel Xeon).", "HSE06 single point with band energies (6 atoms, 144 k-points, bands at 3 k-points): 27 s on 16 vCPUs (Intel Xeon).", "HSE06+SOC single point (6 atoms, 144 k-points): 91 s on 16 vCPUs (Intel Xeon).", "Together these used 37 vCPU-minutes."]}}